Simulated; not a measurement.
{"formula": "Y5Ru4Pd", "space_group": "P4/mmm", "property": "plasma frequency and Fermi velocity", "method": {"name": "r²SCAN", "program": "The DFT code and BoltzTraP2 26.3.1", "known_error": "In our tests on 28 metals, its plasma frequencies missed the measured ones by 13% in the median and were mostly too high, most of all in the magnets Fe and FeSn, at 1.7 and 2.6 times the measured."}, "notes": ["BoltzTraP2 interpolated the bands from 1740 irreducible k-points. The sums over the Fermi surface are at 300 K, without spin–orbit coupling. The plasma frequency is Drude's, unscreened. All electrons are taken to have one mean free path λ, which isn't calculated. Correlations that make electrons heavier are left out."], "values": {"plasma_frequency_eV": 5.11, "rms_fermi_velocity_1e5_m_per_s": 6.4, "resistivity_times_mean_free_path_1e-16_ohm_m2": 12.7, "lowest_plasma_frequency_eV": 4.86, "highest_plasma_frequency_eV": 5.23, "resistivity_times_mean_free_path_along_best_axis_1e-16_ohm_m2": 11.8, "resistivity_times_mean_free_path_along_worst_axis_1e-16_ohm_m2": 15.0}, "structure": {"cell": {"a": 3.417, "c": 17.002}, "sites": [["Y", "1a", 0, 0, 0], ["Y", "2g", 0, 0, 0.198], ["Y", "2g", 0, 0, 0.3943], ["Ru", "2h", 0.5, 0.5, 0.0996], ["Ru", "2h", 0.5, 0.5, 0.3005], ["Pd", "1d", 0.5, 0.5, 0.5]], "relaxed_in": "r²SCAN", "starting_structure": "a calculated one from the Alexandria database"}, "ground_state": {"method": "r²SCAN", "program": "dft", "energy_above_hull_meV_per_atom": 17, "magnetic_order": "none"}, "notes_on_the_results": {"notes": ["The plasma frequency is 5.23 eV in the ab plane and 4.86 along c, with a root mean square of 5.11. On their own k-mesh, these sums have 0.48 states per eV and atom at the Fermi level.", "The resistivity times λ is 11.8 × 10⁻¹⁶ Ω m² in the ab plane and 15.0 along c, with a harmonic mean of 12.7."]}, "run_times": {"this_property": ["r²SCAN single point with band energies (10 atoms, 256 k-points, bands at 56 k-points): 20 s on 4 vCPUs (AMD EPYC).", "r²SCAN single point with band energies, 9 runs (10 atoms, 256 k-points): from 13 s (bands at 126 k-points) to 25 s (bands at 870 k-points) on 16 vCPUs (AMD EPYC), summing to 3.0 min.", "BoltzTraP2, band interpolation and Boltzmann transport, 5 runs (10 atoms, 10 bands): from 8 s (56 irreducible k-points) to 27 s (1,740 irreducible k-points) on 4 vCPUs (AMD EPYC), summing to 62 s.", "Together these used 53 vCPU-minutes."]}}